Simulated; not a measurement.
{"formula": "Cs2RbCr2Br7", "space_group": "I4/mmm", "property": "Bader charges", "method": {"name": "r²SCAN+U+rVV10 (U = 1 eV on Cr), with Bader's analysis of the density", "program": "our DFT code", "known_error": "In our tests on over 100 crystals, our DFT code's and VASP's mean charges of an element differed by 0.01 e in the median, and by about 0.3 e at most, in perchlorates, where our DFT code's match a calculation with all the electrons."}, "notes": ["Sites are numbered by element in the order of the structure's list, and are given only where an element's atoms differ by 0.05 e or more.", "A Bader charge is not an oxidation state: in a salt it's usually smaller, and in an alloy it also counts how the atoms share the space.", "Our own script averages the atoms' charges, and gives any maximum of the density on a bond between two like atoms of a non-metal or metalloid to those atoms.", "Electrons between the atoms, as in an electride, count as an atom's unless the density has a maximum there.", "The remaining notes are on the crystal's structure and ground state.", "r²SCAN+U+rVV10 can choose the wrong magnetic order, or give one to a crystal that really has none."], "caution": "The crystal's structure or ground state is in some doubt; see the notes after the results.", "values": {"mean_charges_e": {"Cs": 0.84, "Rb": 0.87, "Cr": 1.26, "Br": -0.72}, "charges_of_unlike_sites_e": {"Br1": -0.7, "Br2": -0.76, "Br3": -0.71}, "mean_basin_volumes_Å3": {"Cs": 38.1, "Rb": 28.0, "Cr": 12.1, "Br": 36.2}}, "structure": {"cell": {"a": 5.286, "c": 27.85}, "sites": [["Cs", "4e", 0, 0, 0.1815], ["Rb", "2a", 0, 0, 0], ["Cr", "4e", 0, 0, 0.4054], ["Br", "2b", 0, 0, 0.5], ["Br", "4e", 0, 0, 0.3107], ["Br", "8g", 0, 0.5, 0.0913]], "relaxed_in": "r²SCAN+U+rVV10 (U = 1 eV on Cr)", "starting_structure": "a calculated one from the Alexandria database"}, "ground_state": {"method": "r²SCAN+U+rVV10", "program": "our DFT code", "energy_above_hull_meV_per_atom": 26, "magnetic_order": "ferromagnetic", "kind_of_order_is_decided_in_this_method": false}, "notes_on_the_results": {"notes": ["The remaining notes are on the crystal's structure and ground state.", "The magnetic order is undecided, since the lowest states are too close to rank with confidence.", "The Cr ions lie on a symmetry axis and, by a rough count from the net moment, may have their d level partly filled, and no run started from a Jahn–Teller distortion that alternates from ion to ion. So r²SCAN+U+rVV10 could have missed a gap that needs such a distortion, or an order of the orbitals or charges.", "The crystal comes out as a metal with its U, which suits insulators: a U favours moments, and an order of charges or orbitals that would open a gap can be missed."]}, "run_times": {"this_property": ["Our DFT code, r²SCAN+U+rVV10 single point with Bader charges (12 atoms, 256 k-points, spin-polarised): 22 s on 16 vCPUs (AMD EPYC)."]}}